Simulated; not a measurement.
{"formula": "PmHBr2", "space_group": "R3m", "property": "band gap", "method": {"name": "HSE06, without phonons or spin–orbit coupling", "program": "our DFT code"}, "notes": ["HSE06's band edges were sought on its k-mesh, at points where the ground state's bands lie at or near their edges, and where its own levels pointed to a narrower gap. So a place that symmetry doesn't fix is usually taken from those bands, and is only rough.", "Real 4f levels can lie within the gap, and absorb light below it.", "Coordinates of k are in the reciprocal axes of the conventional cell.", "The remaining notes are on the crystal's structure and ground state.", "Pm is calculated as trivalent, with its 4f electrons held in the core, so their moment and levels are left out. Its PAW file is pslibrary's, regenerated with an added f projector that was set by agreement with VASP."], "structure": {"cell": {"a": 3.939, "c": 21.055}, "sites": [["Pm", "3a", 0, 0, 0], ["H", "3a", 0, 0, 0.3333], ["Br", "3a", 0, 0, 0.5745], ["Br", "3a", 0, 0, 0.7588]], "relaxed_in": "r²SCAN+rVV10", "starting_structure": "a calculated one from the Alexandria database"}, "values": {"band_gap_eV": 4.61, "gap_type": "indirect, but nearly direct", "valence_top_at": "zone-boundary point k = (0, 0, 1.5)", "conduction_bottom_at": "near k = (0.1, 0.1, 0)", "least_direct_gap_eV": 4.62, "least_direct_gap_at": "zone-boundary point k = (0, 0, 1.5)"}, "ground_state": {"method": "r²SCAN+rVV10", "program": "our DFT code", "energy_above_hull_meV_per_atom": 0, "band_gap_eV": 4.05, "magnetic_order_without_4f_moments": "none"}, "notes_on_the_results": {"on_the_method": {"known_error": "In our tests on ten ionic halides to which it gave 4 to 6 eV, HSE06 was 1.1 to 2.6 eV narrower than the measured band gap."}}, "run_times": {"this_property": ["Our DFT code, HSE06 single point with band energies (4 atoms, 50 k-points, bands at 1 k-point): 10 s on 16 vCPUs (Intel Xeon)."]}}